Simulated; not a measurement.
{"formula": "V2Rh3Zn", "space_group": "P4/mmm", "property": "optical response and colour of a metal", "method": {"name": "r²SCAN", "program": "dft", "known_error": "In our tests on 21 metals, its reflectance near 633 nm missed the measured one by 4 percentage points in the median, but by 19 to 28 in copper, TiN and AuAl₂, and in an earlier test by 38 in VN."}, "notes": ["The spectrum is that of independent particles, without local fields or spin–orbit coupling. The free electrons' damping isn't calculated, but taken as 0.1 eV. The transitions between bands are smeared by 0.1 eV, and their lifetimes, which would smooth peaks and dips, are left out.", "A reflectance is a flat surface's at normal incidence, and the colour is that of its mirror reflection in daylight. They and ε are means over polarisations. The film is free-standing and has that mean ε, and the sunlight is AM1.5G. The sphere is far smaller than the wavelength, and a value for a range is a mean over photon energy.", "These are the figures of the magnetic order that is given, and can change much with that order. The plasma energy and colour can be far off if the moments are false.", "The lowest plasmon is taken as the first energy at which ε₁ rises through zero with an ε₂ under 2, or under 5 if that zero is sharp. The strongest peak of energy loss can lie far higher. Over 8 eV ε₁ often grazes zero, so the plasmon can be many eV wide, and another zero could have counted. Its energy hasn't been tested against measurement.", "The remaining notes are on the crystal's structure and ground state.", "r²SCAN can give a metal moments that are too large, or that the real one lacks, and can choose the wrong order."], "values": {"unscreened_plasma_energy_of_free_electrons_eV": 4.74, "least_unscreened_plasma_energy_over_polarisations_eV": 3.61, "polarisation_of_plasmon_and_onset": "across c", "lowest_plasmon_eV": 12.08, "interband_onset_eV": null, "reflectance_percent": {"450 nm": 61, "550 nm": 62, "633 nm": 64, "650 nm": 64}, "permittivity_at_633_nm": {"ε1": -4.1, "ε2": 32}, "interband_ε2": {"0.5 eV": 67, "0.75 eV": 52, "1 eV": 50, "1.25 eV": 43, "1.5 eV": 43, "2 eV": 31, "3 eV": 20, "5 eV": 8.2}, "plasmonic_quality_−ε1/ε2_at_633_nm": 0.13, "colour_CIELAB": {"L*": 83, "a*": 0, "b*": 1, "C*": 1}, "sunlight_absorbed_by_an_opaque_piece_percent": 35, "daylight_through_a_10_nm_film_percent": 13, "width_of_hyperbolic_range_eV": 0.0, "absorption_of_a_small_sphere_in_water_um2_per_um3": {"400 to 700 nm": 10, "700 to 1350 nm": 3.2}, "mean_interband_ε2_from_800_to_2500_nm": 49}, "structure": {"cell": {"a": 2.811, "c": 10.254}, "sites": [["V", "2g", 0, 0, 0.1731], ["Rh", "1c", 0.5, 0.5, 0], ["Rh", "2h", 0.5, 0.5, 0.3309], ["Zn", "1b", 0, 0, 0.5]], "relaxed_in": "r²SCAN", "starting_structure": "a calculated one from the Alexandria database"}, "ground_state": {"method": "r²SCAN", "program": "dft", "energy_above_hull_meV_per_atom": 26, "magnetic_order": "antiferromagnetic"}, "notes_on_the_results": {"notes": ["The free electrons' plasma energy is 4.74 eV (5.2 across c and 3.6 along c). The plasmon is given for light polarised across c, where the crystal conducts best. That polarisation's ε₁ first rises through zero at 0.86 eV, but with an ε₂ of 45 that is too damped to count as a plasmon. The lowest zero that is sharp, or has little loss, is the plasmon at 12.08 eV.", "For light polarised across c, the ε₂ of the transitions between bands is already over 1 at 0.3 eV, the lowest energy that is looked at, so no onset is given. A clear window, in which it stays under 1 just above the plasmon, is looked for only where the plasmon lies under 5 eV.", "At 633 nm, depending on the polarisation, it reflects 63% across c and 66% along c, a contrast of 3 points.", "The absorption of a small sphere of it in water has no strong, clear peak between 0.5 and 5 eV, but rises to 57 μm² per μm³ by 5 eV. The sphere's plasmon needs ε₁ near −3.5 and a small ε₂.", "From 0.86 eV to 1.77 eV, ε₁ is negative for one polarisation and positive for another. But to count as hyperbolic it has to be larger in size than ε₂ in both, and no such range is 0.05 eV wide. Within that stretch it comes nearest at 1.45 eV, where ε is 8.7 + 43i across c and −9.1 + 46i along c."]}, "run_times": {"this_property": ["r²SCAN single point with independent-particle optics (12 atoms, 648 k-points, 193 bands, k·p interpolation between the k-points, spin-polarised): 2.8 min on 16 vCPUs (AMD EPYC)."]}}